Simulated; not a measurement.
{"formula": "La5ZnSn3", "space_group": "P6_3/mcm", "property": "orbital make-up of the electronic states", "method": {"name": "r²SCAN, with Löwdin's projections of the states", "program": "our DFT code", "known_error": "In our tests on 61 crystals, our DFT code and VASP agreed within 0.05 eV on a centre and 1 point on a share nine times in ten, but another choice of orbitals often changes a share by 10 to 60% of itself, and typically moves a centre by 0.1 eV, or by 0.3 for an early metal's d and 0.7 for a metal's p."}, "notes": ["Our DFT code projects the states on free atoms' orbitals, made orthogonal by Löwdin's method, and our own script averages over energy, so counts and shares are approximate.", "A shell's centre is the mean energy of the middle 80% of its filled states, over all its element's atoms, and its marks are the means around their 10% and 90% points. Its count includes its share of the bonds, so a formally empty shell has one too.", "In our tests against measurement (in arXiv:1505.05245 and arXiv:2007.11150), r²SCAN put the d states of Zn and Cd 1.6 to 3.2 eV too high.", "Energies are from the Fermi level, and states are counted down to −12 eV, or −17 for La 5d, Zn 3d, Sn 5s and Sn 5p. A shell may have gaps between its marks, so its centre is a mean and needn't be a level. Weight in a distant band can pull a mark far out, and the centre too.", "Densities of states are of both spins, and are converged to about 5%, except beside narrow peaks and in dips. Those at the Fermi level are averaged over about 0.1 eV, so beside a steep edge they take in its tail.", "The rest of the states lies in shells that aren't named, such as most elements' outer s, or in no orbital, as between the atoms. Most metals' empty p shells aren't projected on, so their neighbours' counts and shares take in part of that weight.", "The d shell of La is wide enough to take in part of the neighbours' states, so its weight in the filled states and at the Fermi level can be too high.", "The f shell of La is empty in the free atom, so its count is mixed in from other states, and its weight in the filled states and at the Fermi level depends much on the projection.", "These states are calculated without spin–orbit coupling, which would split Sn 5p.", "The remaining notes are on the crystal's structure and ground state.", "r²SCAN can give a metal moments that are too large, or that the real one lacks, and can choose the wrong order."], "structure": {"cell": {"a": 9.753, "c": 6.897}, "sites": [["La", "4d", "1/3", "2/3", 0], ["La", "6g", 0.2753, 0, 0.25], ["Zn", "2b", 0, 0, 0], ["Sn", "6g", 0.6258, 0, 0.25]], "relaxed_in": "r²SCAN", "starting_structure": "a guess, made by putting other elements into another crystal's structure, and relaxing or resizing it with learned potentials"}, "values": {"filled_shells": {"La 5d": {"electrons_per_atom": 2.2, "centre_eV": -1.52, "lower_mark_eV": -5.2, "upper_mark_eV": -0.2}, "La 4f": {"electrons_per_atom": 0.1, "centre_eV": -1.05, "lower_mark_eV": -3.5, "upper_mark_eV": -0.2}, "Zn 3d": {"electrons_per_atom": 10.0, "centre_eV": -7.47, "lower_mark_eV": -7.5, "upper_mark_eV": -7.4}, "Sn 5s": {"electrons_per_atom": 1.4, "centre_eV": -6.84, "lower_mark_eV": -7.3, "upper_mark_eV": -5.9}, "Sn 5p": {"electrons_per_atom": 3.0, "centre_eV": -1.5, "lower_mark_eV": -2.5, "upper_mark_eV": -0.6}}, "states_at_the_fermi_level_per_eV_per_atom": 0.73, "mean_states_per_eV_per_atom_in_ranges_from_the_fermi_level": {"−1.5 to 0 eV": 0.9, "−0.3 to 0 eV": 0.71, "0 to 0.3 eV": 0.81, "0 to 1.5 eV": 0.93}, "shares_at_the_fermi_level_percent": {"La 5d": 74, "Sn 5p": 8, "La 4f": 7, "Sn 5s": 1, "the rest": 10}, "states_at_the_fermi_level_per_eV_per_atom_of_its_element": {"La 5d": 0.98, "La 4f": 0.091, "Zn 3d": 0.005, "Sn 5s": 0.015, "Sn 5p": 0.19}}, "ground_state": {"method": "r²SCAN", "program": "our DFT code", "energy_above_hull_meV_per_atom": 38, "magnetic_order": "ferromagnetic"}, "notes_on_the_results": {"notes": ["Within 1.5 eV of the Fermi level the density of states, per eV and atom and averaged over about 0.1 eV, is highest (1.35) at the upper end of that range. Within 1.5 eV of the Fermi level it is lowest (0.68) at −0.25 eV."]}, "run_times": {"this_property": ["Our DFT code, r²SCAN single point with density of states (18 atoms, 5×5×5 k-mesh, 640-point k-mesh for the density of states, spin-polarised): 92 s on 16 vCPUs (AMD EPYC)."]}}